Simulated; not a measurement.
{"formula": "Ba5CaGa4", "space_group": "C2/m", "property": "magnetic ground state among collinear orders", "method": {"name": "r²SCAN", "program": "dft", "known_error": "On metals with no moment on V to Ni or in an f shell in our tests, it told rightly whether a magnet has a net moment or is an antiferromagnet in 4 of 7, gave moments to 7 of 18 that have no magnetic order, and made weak magnets' moments several times too large. Its competing phases and elements may have used any of our builds. Put on one zero, their energies agreed within 0.13 meV per atom in nine of ten, but about one magnetic run in fifty ended in another state."}, "notes": ["The moments are spins alone, and a site's is that within a sphere whose radius is about 0.4 of its atom's shortest bond.", "A label such as Ga2 counts that element's sites, in the structure's order."], "caution": "Some of these results are doubtful; see the notes after them.", "values": {"magnetic_order": "antiferromagnetic", "kind_of_order_is_decided_in_this_method": true, "net_moment_μB_per_formula_unit": 0.0, "site_moments_μB": {"Ga2": [0.09, -0.09]}, "list_of_orders": [{"order": "the ground state's order", "energy_meV_per_magnetic_atom": -31}, {"order": "parallel spins", "energy_meV_per_magnetic_atom": 0}, {"order": "no moments", "energy_meV_per_magnetic_atom": 45}]}, "structure": {"cell": {"a": 21.5, "b": 4.55, "c": 8.964, "beta": 112.12}, "sites": [["Ba", "2a", 0, 0, 0], ["Ba", "4i", 0.3085, 0, 0.8994], ["Ba", "4i", 0.3543, 0, 0.4665], ["Ca", "2c", 0, 0, 0.5], ["Ga", "4i", 0.124, 0, 0.8106], ["Ga", "4i", 0.4541, 0, 0.2418]], "relaxed_in": "r²SCAN", "starting_structure": "a calculated one from the Alexandria database"}, "ground_state": {"method": "r²SCAN", "program": "dft", "energy_above_hull_meV_per_atom": 57}, "notes_on_the_results": {"notes": ["By their coarse meshes of k-points, the list's energies can be several meV off.", "Spins are opposed in all of the Ga2–Ga2 pairs at 4.29 Å and in none at 4.55 Å. The spins form alternating (001) layers, 4.0 to 4.3 Å apart. Only some starts reach its moments, and DFT often gives such a metal moments that the real one lacks, so this one's may not be real.", "This is the lowest state found from seven collinear starts. The list's distances and energies, per magnetic atom, are from rougher runs with fewer k-points, on the structure relaxed from parallel spins. With the two compared states relaxed and with the full k-points, this state lies 39 meV per magnetic atom below parallel spins. Most of the moment lies outside the spheres of the atoms that count as magnetic, so these energies aren't couplings between those atoms' spins. The atoms that count as magnetic here are half of the Ga."]}}